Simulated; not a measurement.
{"formula": "Ti4Cu3Ga2", "space_group": "C2/m", "property": "Bader charges", "method": {"name": "r²SCAN, with Bader's analysis of the density", "program": "our DFT code", "known_error": "In our tests on over 100 crystals, our DFT code's and VASP's mean charges of an element differed by 0.01 e in the median, and by about 0.3 e at most, in perchlorates, where our DFT code's match a calculation with all the electrons."}, "notes": ["Sites are numbered by element in the order of the structure's list, and are given only where an element's atoms differ by 0.05 e or more.", "A Bader charge is not an oxidation state: in a salt it's usually smaller, and in an alloy it also counts how the atoms share the space.", "Our own script averages the atoms' charges, and gives any maximum of the density on a bond between two like atoms of a non-metal or metalloid to those atoms.", "Electrons between the atoms, as in an electride, count as an atom's unless the density has a maximum there.", "The remaining notes are on the crystal's structure and ground state.", "r²SCAN can give a metal moments that are too large, or that the real one lacks, and can choose the wrong order."], "values": {"mean_charges_e": {"Ti": 1.07, "Cu": -0.87, "Ga": -0.84}, "charges_of_unlike_sites_e": {"Ti1": 1.09, "Ti2": 1.04, "Cu1": -1.06, "Cu2": -0.77}, "mean_basin_volumes_Å3": {"Ti": 11.6, "Cu": 16.0, "Ga": 18.3}}, "structure": {"cell": {"a": 8.752, "b": 4.067, "c": 7.977, "beta": 112.82}, "sites": [["Ti", "4i", 0.0272, 0, 0.3414], ["Ti", "4i", 0.3426, 0, 0.1132], ["Cu", "2a", 0, 0, 0], ["Cu", "4i", 0.3479, 0, 0.4465], ["Ga", "4i", 0.3071, 0, 0.7524]], "relaxed_in": "r²SCAN", "starting_structure": "a calculated one from the Alexandria database"}, "ground_state": {"method": "r²SCAN", "program": "our DFT code", "energy_above_hull_meV_per_atom": 49, "magnetic_order": "antiferromagnetic"}, "run_times": {"this_property": ["Our DFT code, r²SCAN single point with Bader charges (18 atoms, 400 k-points, spin-polarised): 72 s on 16 vCPUs (AMD EPYC)."]}}